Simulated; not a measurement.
{"formula": "Sr2Au3Si", "space_group": "Pmm2", "property": "surface energy and work function", "of": {"face": "(0 1 0)", "terminations": ["SrAu2, with SrAuSi at 2.27 Å beneath it as cut", "SrAuSi, with SrAu2 at 2.27 Å beneath it as cut"]}, "method": {"name": "r²SCAN on a slab", "program": "dft", "known_error": "In our r²SCAN tests, work functions were 0.2 eV too low on average and up to 0.7 (37 faces of 16 crystals), and five elements' mean surface energies within 21% of measurement; compounds' are untested."}, "notes": ["The surface stress is rough: in our test on one face of a metal, it went from 0.8 to 1.9 N/m with the mesh and the thickness.", "The cut breaks 18.3 Sr–Au (3.23 to 3.47 Å), 6.1 Sr–Si (3.42 Å), 3.1 Au–Au (2.80 Å) and 3.1 Au–Si (2.47 Å) bonds per nm², for the two new faces together.", "The slab's two sides differ, so its energy and stress are their means, and any pair of numbers is in the order of the terminations.", "The slab is bare and stoichiometric. A learned potential (PET-OMat) chose its cut and starting positions, from which r²SCAN relaxed it, with its middle held. A reconstruction may have been missed, and no other thickness was tried.", "The values leave out spin–orbit coupling."], "values": {"mean_surface_energy_J_per_m2": 0.9, "work_function_eV": [3.24, 3.4], "mean_tensile_surface_stress_averaged_over_directions_N_per_m": 0.3, "outer_atoms_move_out_from_slab_middle_A": [{"Sr": -0.13, "Au": {"least": -0.25, "greatest": 0.03}}, {"Sr": {"least": -0.22, "greatest": -0.01}, "Au": -0.12, "Si": -0.01}]}, "structure": {"cell": {"a": 4.137, "b": 4.548, "c": 7.907}, "sites": [["Sr", "1a", 0, 0, 0], ["Sr", "1b", 0, 0.5, 0.4862], ["Au", "1c", 0.5, 0, 0.332], ["Au", "1c", 0.5, 0, 0.6898], ["Au", "1d", 0.5, 0.5, 0.1251], ["Si", "1d", 0.5, 0.5, 0.8103]], "relaxed_in": "r²SCAN", "starting_structure": "a calculated one from the Alexandria database", "slab": {"atoms": 48, "thickness_A": 18.2, "surface_cell": {"a": 7.91, "b": 8.27, "gamma": 90.0}}}, "ground_state": {"method": "r²SCAN", "program": "dft", "energy_above_hull_meV_per_atom": 31, "magnetic_order": "none"}, "notes_on_the_results": {"notes": ["Relaxing forms new Si–Si bonds of 2.43 Å, and doubles the face's cell."]}, "run_times": {"this_property": ["The learned potential PET-OMat, first guess at the structure, which DFT may not use (6 atoms): 8 s on 4 vCPUs (AMD EPYC).", "The learned potential PET-OMat, screening and relaxations of candidate slabs, 3 runs (at most 112 atoms): from 37 s (1 face) to 2.6 min (12 faces) on 16 vCPUs (AMD EPYC), summing to 4.2 min.", "r²SCAN relaxation in a fixed cell, 5 runs (cell with vacuum): from 15 s (12 atoms, 72 k-points, 4 steps) to 5.2 min (60 atoms, 18 k-points, 7 steps) on 16 vCPUs, summing to 13 min.", "r²SCAN single point, 9 runs: from 12 s (6 atoms, 1,512 k-points) to 4.6 min (48 atoms, 49 k-points, cell with vacuum) on 16 vCPUs, summing to 17 min.", "Together these used 9.0 vCPU-hours.", "These runs were for 5 cuts of its faces together."]}}